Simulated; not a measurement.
{"formula": "Mg5ZrZn6", "space_group": "Cmmm", "property": "electric field gradients and quadrupole couplings", "method": {"name": "r²SCAN", "program": "dft", "known_error": "In our tests on 74 crystals, 83 quadrupole couplings of various elements lay typically 10% from the measured ones, and within 25% four times in five, though small ones can be far off."}, "notes": ["The gradients are for atoms at rest. Vzz is the tensor's principal value of largest size. A coupling is the size of eQVzz/h, for the isotope's tabulated quadrupole moment Q (Stone, IAEA, INDC(NDS)-0833, 2021). A site's number counts its element's sites in the structure's order."], "caution": "Some of these results are doubtful; see the notes after them.", "values": {"sites": {"Mg1": {"Vzz_1e21_V_per_m2": 0.85, "asymmetry": 0.81, "isotope": "25Mg", "quadrupole_coupling_size_MHz": 4.08, "highest_NQR_line_MHz": 1.11}, "Mg2": {"Vzz_1e21_V_per_m2": 0.21, "asymmetry": 0.99, "isotope": "25Mg", "quadrupole_coupling_size_MHz": 0.987, "highest_NQR_line_MHz": 0.262}, "Mg3": {"Vzz_1e21_V_per_m2": -0.72, "asymmetry": 0.14, "isotope": "25Mg", "quadrupole_coupling_size_MHz": 3.45, "highest_NQR_line_MHz": 1.03}, "Zr": {"Vzz_1e21_V_per_m2": 3.13, "asymmetry": 0.29, "isotope": "91Zr", "quadrupole_coupling_size_MHz": 13.3, "highest_NQR_line_MHz": 3.93}, "Zn1": {"Vzz_1e21_V_per_m2": 3.32, "asymmetry": 0.12, "Vzz_axis": "along b", "isotope": "67Zn", "quadrupole_coupling_size_MHz": 9.8, "highest_NQR_line_MHz": 2.93}, "Zn2": {"Vzz_1e21_V_per_m2": -2.91, "asymmetry": 0.24, "Vzz_axis": "along its bonds to Mg and Zr", "isotope": "67Zn", "quadrupole_coupling_size_MHz": 8.57, "highest_NQR_line_MHz": 2.54}}}, "structure": {"cell": {"a": 4.509, "b": 13.792, "c": 6.74}, "sites": [["Mg", "2a", 0, 0, 0], ["Mg", "4i", 0, 0.3295, 0], ["Mg", "4j", 0, 0.3354, 0.5], ["Zr", "2d", 0, 0, 0.5], ["Zn", "4l", 0, 0.5, 0.2381], ["Zn", "8n", 0, 0.1668, 0.2533]], "relaxed_in": "r²SCAN", "starting_structure": "a calculated one from the Alexandria database"}, "ground_state": {"method": "r²SCAN", "program": "dft", "energy_above_hull_meV_per_atom": 66, "magnetic_order": "none"}, "notes_on_the_results": {"notes": ["At Mg1, Mg2, Mg3 and Zr, a coarser mesh of k-points may change the gradient by up to a quarter, or by 0.04 × 10²¹ V/m² where it is small.", "Where the asymmetry is near 1, Vzz's sign and axis say little.", "The remaining notes are on the crystal's structure and ground state.", "The crystal's relaxation began in space group P2/m with 12 atoms in the primitive cell, and ended within 0.03 Å of the higher symmetry of space group Cmmm."]}, "run_times": {"this_property": ["r²SCAN single point with electric field gradients, 2 runs (12 atoms): 14 s (400 k-points) and 27 s (900 k-points) on 16 vCPUs (AMD EPYC)."]}}